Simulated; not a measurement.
{"formula": "CaYMo2O8", "space_group": "I-4", "property": "infrared spectrum", "method": {"name": "r²SCAN+U (U = 2.7 eV on Mo), from the harmonic vibrations at Γ and the Born charges, with those charges from Berry phases, and with the electronic permittivity in HSE06", "program": "dft", "known_error": "In our tests of r²SCAN on 200 measured infrared and Raman lines of 41 crystals, half of the frequencies were within 1.6% and nine in ten within 7%, soft ones worst, but no intensity was compared with a measurement; none of those tests was on a magnet."}, "notes": ["In our tests HSE06's electronic permittivity was 5% below the measured one in MnO, and 7 to 25% below PBEsol+U's in four oxides.", "By symmetry, the optical modes are 6A, seen in Raman spectra alone; and 9B + 9E, seen in both Raman and infrared spectra.", "Only a few kinds of bond are examined in naming a mode's motion, so it may also stretch others.", "The magnetic order has less symmetry than the atoms, and the modes are averaged over its domains, so any splitting that it causes is left out.", "The lines are at their harmonic, transverse frequencies. Stability away from Γ wasn't calculated. Intensities are areas, averaged over directions and for a mole of the formula as it's written. A relative one has the largest as 100, and is null where symmetry forbids the line. Brackets give the direction of the field that is absorbed. Only the main shares of the kinetic energy are given.", "The remaining notes are on the crystal's structure and ground state.", "The gap in r²SCAN+U may be too narrow, but a U on Mo or W can also open a gap in a crystal that is really a metal.", "r²SCAN+U can choose the wrong magnetic order, or give one to a crystal that really has none.", "A U can give moments to a compound with one d electron that really has none, as it does the metal SrVO₃, and VO₂, whose ions really pair."], "structure": {"cell": {"a": 5.195, "c": 11.231}, "sites": [["Ca", "2a", 0, 0, 0], ["Y", "2c", 0, 0.5, 0.25], ["Mo", "2b", 0, 0, 0.5], ["Mo", "2d", 0, 0.5, 0.75], ["O", "8g", 0.1589, 0.2414, 0.4148], ["O", "8g", 0.1729, 0.7568, 0.8311]], "relaxed_in": "r²SCAN+U (U = 2.7 eV on Mo)", "starting_structure": "a calculated one from the Alexandria database"}, "values": {"infrared_active_lines": 18, "strongest_line_cm-1": 685, "its_intensity_km_per_mol": 3280, "total_intensity_km_per_mol": 11318, "highest_polar_longitudinal_frequency_cm-1": 887, "lines": [{"frequency_cm-1": 96, "symmetry": "B (∥ c)", "relative_intensity": 0, "raman_active": true, "kinetic_energy": "Mo 71%, O 18%", "motion": "shifts MoO₄ groups"}, {"frequency_cm-1": 133, "symmetry": "B (∥ c)", "relative_intensity": 2, "raman_active": true, "kinetic_energy": "Mo 40%, O 38%, Y 18%", "motion": "bends MoO₄ groups"}, {"frequency_cm-1": 145, "symmetry": "E (⊥ c)", "relative_intensity": 0, "raman_active": true, "kinetic_energy": "Mo 47%, O 34%", "motion": "shifts MoO₄ groups"}, {"frequency_cm-1": 153, "symmetry": "E (⊥ c)", "relative_intensity": 20, "raman_active": true, "kinetic_energy": "O 76%, Y 16%"}, {"frequency_cm-1": 192, "symmetry": "E (⊥ c)", "relative_intensity": 2, "raman_active": true, "kinetic_energy": "Y 42%, O 24%, Mo 24%"}, {"frequency_cm-1": 218, "symmetry": "B (∥ c)", "relative_intensity": 3, "raman_active": true, "kinetic_energy": "Ca 81%"}, {"frequency_cm-1": 220, "symmetry": "A", "relative_intensity": null, "raman_active": true, "kinetic_energy": "O 100%", "motion": "turns MoO₄ groups"}, {"frequency_cm-1": 221, "symmetry": "B (∥ c)", "relative_intensity": 25, "raman_active": true, "kinetic_energy": "O 55%, Y 41%"}, {"frequency_cm-1": 225, "symmetry": "E (⊥ c)", "relative_intensity": 19, "raman_active": true, "kinetic_energy": "Ca 67%, Mo 18%"}, {"frequency_cm-1": 268, "symmetry": "A", "relative_intensity": null, "raman_active": true, "kinetic_energy": "O 100%", "motion": "turns MoO₄ groups"}, {"frequency_cm-1": 311, "symmetry": "E (⊥ c)", "relative_intensity": 7, "raman_active": true, "kinetic_energy": "O 85%", "motion": "turns MoO₄ groups"}, {"frequency_cm-1": 329, "symmetry": "B (∥ c)", "relative_intensity": 0, "raman_active": true, "kinetic_energy": "O 94%", "motion": "bends MoO₄ groups"}, {"frequency_cm-1": 329, "symmetry": "A", "relative_intensity": null, "raman_active": true, "kinetic_energy": "O 100%", "motion": "bends MoO₄ groups"}, {"frequency_cm-1": 336, "symmetry": "E (⊥ c)", "relative_intensity": 25, "raman_active": true, "kinetic_energy": "O 89%", "motion": "stretches Y–O"}, {"frequency_cm-1": 401, "symmetry": "E (⊥ c)", "relative_intensity": 0, "raman_active": true, "kinetic_energy": "O 95%", "motion": "bends MoO₄ groups"}, {"frequency_cm-1": 409, "symmetry": "B (∥ c)", "relative_intensity": 2, "raman_active": true, "kinetic_energy": "O 97%", "motion": "bends MoO₄ groups"}, {"frequency_cm-1": 431, "symmetry": "B (∥ c)", "relative_intensity": 12, "raman_active": true, "kinetic_energy": "O 94%", "motion": "bends MoO₄ groups"}, {"frequency_cm-1": 473, "symmetry": "A", "relative_intensity": null, "raman_active": true, "kinetic_energy": "O 100%", "motion": "bends MoO₄ groups"}, {"frequency_cm-1": 642, "symmetry": "B (∥ c)", "relative_intensity": 40, "raman_active": true, "kinetic_energy": "O 90%", "motion": "stretches Mo–O antisymmetrically"}, {"frequency_cm-1": 685, "symmetry": "E (⊥ c)", "relative_intensity": 100, "raman_active": true, "kinetic_energy": "O 80%, Mo 20%", "motion": "stretches Mo–O antisymmetrically"}, {"frequency_cm-1": 785, "symmetry": "E (⊥ c)", "relative_intensity": 62, "raman_active": true, "kinetic_energy": "O 79%, Mo 20%", "motion": "stretches Mo–O antisymmetrically"}, {"frequency_cm-1": 797, "symmetry": "A", "relative_intensity": null, "raman_active": true, "kinetic_energy": "O 100%", "motion": "stretches Mo–O symmetrically"}, {"frequency_cm-1": 807, "symmetry": "B (∥ c)", "relative_intensity": 21, "raman_active": true, "kinetic_energy": "O 80%, Mo 19%", "motion": "stretches Mo–O antisymmetrically"}, {"frequency_cm-1": 881, "symmetry": "A", "relative_intensity": null, "raman_active": true, "kinetic_energy": "O 100%", "motion": "stretches Mo–O symmetrically"}]}, "ground_state": {"method": "r²SCAN+U", "program": "dft", "energy_above_hull_meV_per_atom": 28, "magnetic_order": "antiferromagnetic"}, "notes_on_the_results": {"notes": ["The Born charges, as means over directions and each element's atoms, are 2.81 for Ca, 4.43 for Y, 4.97 for Mo and −2.15 for O. A line's dipole needn't follow from the mean Born charges, since their principal values run from −3.76 to −1.14 for O."]}, "run_times": {"this_property": ["r²SCAN+U finite-difference Γ-point phonons with their ground state (24 atoms, 90 k-points, spin-polarised): 92 min on 16 vCPUs (Intel Xeon).", "r²SCAN+U single point with Berry-phase polarisation, 73 runs (24 atoms, 168 k-points, spin-polarised): 42 s to 4.0 min each on 16 vCPUs, summing to 2.3 h.", "HSE06 single point (24 atoms, 30 k-points, spin-polarised): 5.5 min on 16 vCPUs (AMD EPYC).", "HSE06 DFPT permittivity and Born charges with their ground state (24 atoms, 30 k-points, further k-points of its own for the field's response, spin-polarised): 20 min on 32 vCPUs (Intel Xeon).", "Together these used 74 vCPU-hours."]}}